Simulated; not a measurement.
{"formula": "Ca3SbP", "space_group": "C2/m", "property": "orbital make-up of the electronic states", "method": {"name": "r²SCAN+rVV10, with Löwdin's projections of the states", "program": "our DFT code", "known_error": "In our tests on 61 crystals, our DFT code and VASP agreed within 0.05 eV on a centre and 1 point on a share nine times in ten, but another choice of orbitals often changes a share by 10 to 60% of itself, and typically moves a centre by 0.1 eV, or by 0.3 for an early metal's d and 0.7 for a metal's p."}, "notes": ["Our DFT code projects the states on free atoms' orbitals, made orthogonal by Löwdin's method, and our own script averages over energy, so counts and shares are approximate.", "A shell's centre is the mean energy of the middle 80% of its filled states, over all its element's atoms, and its marks are the means around their 10% and 90% points. Its count includes its share of the bonds, so a formally empty shell has one too.", "Energies are from the valence-band top, and states are counted down to −17 eV. A shell may have gaps between its marks, so its centre is a mean and needn't be a level. Weight in a distant band can pull a mark far out, and the centre too.", "The shares of the highest filled and the lowest empty state are means over any states that are degenerate with them. Those within 0.3 eV can differ, since a flatter band nearby can outweigh that state.", "The rest of the states lies in shells that aren't named, such as most elements' outer s, or in no orbital, as between the atoms. At the lowest empty state it is so large that the named shells are a poor description. Most metals' empty p shells aren't projected on, so their neighbours' counts and shares take in part of that weight.", "The empty d shell of Ca is projected on for the shares, and not for the counts.", "The d shell of Ca is wide enough to take in part of the neighbours' states, so its weight in the filled states can be too high.", "These states are calculated without spin–orbit coupling, which would split Sb 5p.", "The remaining notes are on the crystal's structure and ground state.", "Without spin–orbit coupling, a narrow gap in r²SCAN+rVV10 of a compound of Sb, Te, Hg or Tl can be too wide as well as too narrow."], "caution": "The crystal's structure or ground state is in some doubt; see the notes after the results.", "structure": {"cell": {"a": 8.537, "b": 14.49, "c": 5.125, "beta": 106.05}, "sites": [["Ca", "4g", 0, 0.1284, 0], ["Ca", "8j", 0.1695, 0.3708, 0.3559], ["Sb", "4i", 0.3042, 0, 0.1389], ["P", "4h", 0, 0.2153, 0.5]], "relaxed_in": "r²SCAN+rVV10", "starting_structure": "a calculated one from the Alexandria database"}, "values": {"filled_shells": {"Sb 5s": {"electrons_per_atom": 1.8, "centre_eV": -8.36, "lower_mark_eV": -8.7, "upper_mark_eV": -7.4}, "Sb 5p": {"electrons_per_atom": 5.0, "centre_eV": -1.47, "lower_mark_eV": -2.6, "upper_mark_eV": -0.5}, "P 3p": {"electrons_per_atom": 5.0, "centre_eV": -1.58, "lower_mark_eV": -2.5, "upper_mark_eV": -0.9}}, "shares_within_0.3_eV_of_the_valence_band_top_percent": {"Sb 5p": 64, "Ca 3d": 25, "P 3p": 5, "Sb 5s": 1, "the rest": 4}, "shares_within_0.3_eV_of_the_conduction_band_bottom_percent": {"Ca 3d": 55, "Sb 5s": 5, "P 3p": 3, "Sb 5p": 2, "the rest": 35}, "shares_of_the_highest_filled_state_percent": {"Sb 5p": 64, "Ca 3d": 25, "P 3p": 8, "Sb 5s": 2, "the rest": 2}, "shares_of_the_lowest_empty_state_percent": {"Ca 3d": 42, "Sb 5s": 11, "P 3p": 2, "Sb 5p": 1, "the rest": 45}}, "ground_state": {"method": "r²SCAN+rVV10", "program": "our DFT code", "energy_above_hull_meV_per_atom": 57, "magnetic_order": "none"}, "notes_on_the_results": {"notes": ["The remaining notes are on the crystal's structure and ground state.", "The crystal lies 57 meV per atom above another structure of this formula, one from Alexandria in space group Pnma."]}, "run_times": {"this_property": ["Our DFT code, r²SCAN+rVV10 single point with density of states, 2 runs (10 atoms, 80 k-points, 704-point k-mesh for the density of states): 26 to 38 s each on 16 vCPUs (Intel Xeon).", "Of these, the runs added for the analysis of the shells (methods run: r²SCAN+rVV10) used 10 vCPU-minutes.", "Of these, the runs added for the analysis of the band edges (methods run: r²SCAN+rVV10) used 6.9 vCPU-minutes.", "A calculation may also rest on runs that weren't added for it."]}}